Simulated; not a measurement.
{"material": "amorphous C₄₀Si₃₉H₂₁ at 2.234 g/cm³", "family": "covalent amorphous films", "design": {"base": "C", "second": "Si", "second_percent": 39, "third": "H", "third_percent": 21, "fourth": null, "fourth_percent": 0, "packing": 92}, "nominal_atomic_percent": {"C": 40.0, "H": 21.0, "Si": 39.0}, "method": "One cell of this glass, which learned potentials quenched from the melt and DFT then relaxed. One cell's values scatter about the glass's. Springs hindered gas molecules from forming while it was hot, and where there is Si they also hinder any O from bonding to C or H. The density is an input. So fast a quench leaves far more dangling bonds than a real film has, and the composition may really crystallise or unmix. VASP then calculated the cells in r²SCAN+rVV10 at one k-point, without spin. A cell counts as relaxed if no force is over 0.15 eV/Å. A learned potential proposes how the ions follow a strain or a field, and directions in which it slides are pinned. That can leave one cell's modulus a fifth too high. The moduli are Voigt's averages, an upper bound. Neighbours are counted within 0.4 Å of the sum of their covalent radii but not across four-membered rings, and their means are over the atoms other than hydrogen. The mean bond length averages each kind of bond's median, and leaves out bonds to hydrogen. The formation energy is from the elements' crystals and molecules, whose runs had their own cutoff and k-meshes, with no correction. The electrons' responses are plain r²SCAN's. The spectrum is of independent electrons on a finer mesh, with the empty bands raised by HSE06's shift. The index is at 633 nm, from ε∞ in a finite field, with that spectrum's dispersion. A defect's absorption can pull a cell's index below √ε∞.", "check_against_measurements": {"summary": "Against measurements on deposited films, at their measured densities, this method's mean error, and its root-mean-square error in a change, were: Young's modulus 15% high and 31% (9 cases, and 4 with no value); index 31% high and 76% (10 cases, and 7 with no value); dielectric constant κ 4% low and 23% (13 cases, and 1 with no value). Over amorphous materials of all sorts, they were 1% high and 2% for 50 bond lengths, and 1% high and 13% for 53 coordination numbers. The index did no better than predicting no change. No formation energy or thermal conductivity was compared.", "properties": {"Young's modulus": {"bar": "missed, with an error in a change of 31%, against a bar of 22% and 143% for predicting no change", "least_change_taken_as_resolved": "37%"}, "dielectric constant κ": {"bar": "missed, with an error in a change of 23%, against a bar of 15% and 40% for predicting no change", "least_change_taken_as_resolved": "27%"}, "mean bond length": {"bar": "missed, with an error in a change of 2.7% among films, against a bar of 2% and 22% for predicting no change", "least_change_taken_as_resolved": "4%"}, "mean coordination number": {"bar": "missed, with an error in a change of 13% (15% among films), against a bar of 10% and 69% for predicting no change", "least_change_taken_as_resolved": "17%"}}, "failed": {"refractive index": "an error in a change of 76%, against a bar of 3.5% and 18% for predicting no change"}}, "atoms_in_the_cell": {"C": 46, "H": 24, "Si": 45}, "density_g_per_cm3": 2.234, "youngs_modulus_gpa": 156.299, "mean_coordination": 3.901, "mean_bond_length_angstrom": 1.918, "formation_energy_ev_per_atom": 0.142, "pressure_gpa": -9.069, "bulk_modulus_gpa": 68.184, "shear_modulus_gpa": 69.904, "failures": [], "structure_from_the_learned_potential": {"cubic_cell_side_angstrom": 11.101, "positions_angstrom": {"C": [[10.307, 8.274, 6.067], [7.618, 2.919, 6.841], [1.155, 3.802, 9.638], [5.305, 10.577, 1.162], [3.31, 4.81, 3.772], [8.58, 3.522, 3.992], [0.6, 10.275, 4.786], [5.082, 7.353, 4.781], [0.084, 2.293, 5.916], [2.97, 1.6, 4.608], [7.719, 6.06, 6.076], [2.199, 1.413, 7.804], [2.089, 4.394, 6.667], [4.299, 5.031, 0.709], [7.479, 9.093, 10.326], [3.876, 7.732, 2.372], [3.627, 10.08, 9.374], [5.352, 7.669, 7.94], [2.566, 9.164, 7.008], [2.146, 2.842, 1.813], [0.407, 4.754, 3.96], [10.739, 9.205, 10.393], [3.666, 10.011, 4.019], [3.444, 1.738, 10.7], [10.415, 3.823, 1.213], [7.774, 1.832, 1.344], [6.656, 6.16, 9.974], [10.41, 10.977, 7.593], [6.89, 7.631, 1.641], [0.385, 1.186, 10.533], [9.384, 6.423, 10.855], [10.405, 5.699, 8.045], [4.027, 6.584, 8.672], [9.133, 3.263, 9.721], [1.828, 7.255, 4.722], [6.298, 0.894, 4.167], [8.646, 8.015, 8.263], [10.807, 2.663, 7.408], [7.461, 4.44, 1.056], [5.186, 5.06, 6.474], [7.307, 5.353, 8.921], [1.258, 5.9, 1.647], [2.16, 10.807, 1.84], [4.947, 2.707, 2.171], [10.514, 7.967, 2.926], [6.163, 5.371, 3.383]], "H": [[10.11, 10.833, 1.344], [11.039, 8.533, 2.149], [3.294, 9.097, 6.175], [8.928, 9.786, 4.074], [9.337, 0.567, 5.128], [6.881, 11.072, 4.297], [3.712, 3.735, 8.608], [5.808, 0.575, 9.745], [6.381, 2.81, 10.108], [10.972, 6.477, 8.582], [8.177, 9.984, 6.483], [7.585, 10.053, 9.811], [4.678, 7.591, 10.97], [9.556, 7.665, 2.501], [8.401, 0.945, 1.233], [9.892, 4.605, 5.984], [1.349, 10.104, 1.606], [8.79, 6.19, 3.527], [0.226, 9.27, 9.473], [6.011, 3.329, 4.832], [0.248, 8.687, 0.036], [4.283, 0.089, 6.561], [2.62, 10.012, 9.835], [9.01, 0.211, 10.381]], "Si": [[9.219, 8.171, 10.039], [2.057, 11.013, 3.812], [5.806, 4.38, 1.884], [9.368, 9.498, 7.238], [7.611, 3.022, 10.903], [3.717, 8.414, 8.348], [7.844, 5.333, 4.26], [0.589, 6.599, 3.328], [3.823, 9.742, 2.117], [4.848, 5.375, 4.641], [6.552, 9.13, 0.78], [10.3, 10.933, 10.972], [10.834, 2.979, 10.578], [9.112, 5.18, 9.35], [7.621, 6.238, 0.537], [2.562, 2.613, 9.273], [9.305, 6.846, 6.918], [9.024, 2.679, 7.906], [5.71, 7.172, 2.957], [10.653, 0.457, 5.818], [0.335, 1.109, 8.437], [8.671, 3.395, 2.084], [10.832, 5.577, 0.594], [10.273, 3.709, 4.894], [1.978, 2.4, 6.137], [4.825, 6.232, 10.38], [3.14, 6.032, 1.908], [6.122, 1.263, 2.224], [4.612, 0.182, 10.517], [3.513, 8.08, 4.185], [3.07, 10.877, 7.716], [10.211, 9.111, 4.36], [5.927, 6.859, 6.336], [6.905, 7.821, 9.001], [3.743, 3.173, 0.795], [1.071, 8.647, 5.872], [1.921, 1.255, 0.705], [0.853, 4.084, 2.243], [6.92, 4.624, 7.182], [0.563, 4.291, 7.936], [1.933, 5.281, 4.975], [4.487, 0.407, 4.792], [3.704, 5.034, 7.529], [3.37, 2.932, 3.277], [7.227, 2.527, 5.034]]}}, "structure_relaxed_by_dft": {"cubic_cell_side_angstrom": 11.101, "positions_angstrom": {"C": [[10.261, 8.349, 6.063], [7.639, 2.865, 6.82], [1.17, 3.807, 9.621], [5.298, 10.56, 1.196], [3.32, 4.815, 3.757], [8.57, 3.538, 3.956], [0.581, 10.305, 4.8], [5.094, 7.32, 4.791], [0.114, 2.329, 5.865], [2.996, 1.581, 4.62], [7.72, 6.044, 6.117], [2.198, 1.423, 7.807], [2.127, 4.399, 6.654], [4.309, 5.011, 0.709], [7.471, 9.121, 10.332], [3.874, 7.709, 2.386], [3.606, 10.068, 9.398], [5.294, 7.621, 7.961], [2.505, 9.187, 7.033], [2.145, 2.822, 1.831], [0.395, 4.776, 3.957], [10.718, 9.246, 10.34], [3.663, 9.985, 4.061], [3.457, 1.727, 10.697], [10.397, 3.809, 1.181], [7.833, 1.63, 1.66], [6.681, 6.242, 9.971], [10.139, 0.112, 7.561], [6.911, 7.653, 1.655], [0.382, 1.192, 10.54], [9.414, 6.419, 10.819], [10.443, 5.768, 7.989], [4.077, 6.588, 8.656], [9.215, 3.243, 9.606], [1.812, 7.26, 4.726], [6.279, 0.864, 4.246], [8.599, 8.045, 8.237], [10.852, 2.722, 7.358], [7.437, 4.395, 0.952], [5.219, 5.027, 6.478], [7.273, 5.054, 9.12], [1.265, 5.878, 1.635], [2.171, 10.798, 1.859], [4.963, 2.683, 2.177], [10.526, 7.988, 2.903], [6.188, 5.358, 3.35]], "H": [[10.189, 10.794, 1.381], [11.08, 8.55, 2.136], [3.218, 9.181, 6.182], [8.913, 9.823, 4.025], [9.326, 0.62, 4.962], [6.875, 11.044, 4.357], [3.76, 3.724, 8.62], [5.829, 0.51, 9.753], [6.437, 2.527, 10.132], [10.989, 6.557, 8.542], [8.057, 10.025, 6.437], [7.609, 10.083, 9.826], [4.618, 7.594, 10.996], [9.566, 7.71, 2.452], [8.486, 0.758, 1.763], [9.858, 4.598, 6.008], [1.345, 10.107, 1.625], [8.799, 6.233, 3.574], [0.16, 9.343, 9.389], [5.99, 3.305, 4.81], [0.281, 8.719, 11.037], [4.306, 0.048, 6.744], [2.593, 9.989, 9.855], [8.956, 0.265, 10.487]], "Si": [[9.206, 8.182, 10.019], [2.074, 11.012, 3.828], [5.826, 4.34, 1.855], [9.248, 9.56, 7.214], [7.484, 3.553, 10.334], [3.677, 8.415, 8.353], [7.852, 5.323, 4.262], [0.578, 6.591, 3.303], [3.831, 9.714, 2.138], [4.884, 5.337, 4.625], [6.574, 9.173, 0.81], [10.274, 10.959, 10.999], [10.826, 2.98, 10.565], [9.179, 5.162, 9.278], [7.629, 6.251, 0.537], [2.567, 2.615, 9.286], [9.289, 6.885, 6.9], [9.08, 2.464, 7.833], [5.727, 7.164, 2.967], [10.596, 0.54, 5.75], [0.333, 1.185, 8.421], [8.604, 3.282, 1.985], [10.84, 5.561, 0.569], [10.247, 3.742, 4.882], [1.996, 2.408, 6.123], [4.837, 6.239, 10.401], [3.157, 5.988, 1.929], [6.168, 1.225, 2.254], [4.626, 0.157, 10.543], [3.52, 8.054, 4.203], [3.072, 10.89, 7.745], [10.197, 9.146, 4.323], [5.924, 6.825, 6.358], [6.865, 7.853, 9.033], [3.756, 3.153, 0.802], [1.044, 8.671, 5.864], [1.926, 1.254, 0.708], [0.834, 4.07, 2.233], [6.968, 4.56, 7.215], [0.587, 4.321, 7.905], [1.938, 5.284, 4.964], [4.516, 0.397, 4.78], [3.726, 5.023, 7.525], [3.389, 2.92, 3.276], [7.228, 2.504, 5.012]]}}, "run_times": ["melt and quenches on learned NEPs in LAMMPS, and an anneal on PET-MAD-S 1.6, 6 runs (113 to 115 atoms): 4,940 to 6,795 s each on 4 vCPUs (AMD EPYC).", "r²SCAN+rVV10 relaxation in VASP, 6 runs (113 to 115 atoms): 400 to 2,580 s each on 16 vCPUs (AMD EPYC, Intel Xeon).", "r²SCAN response to a field in VASP (115 atoms): 2,000 s on 16 vCPUs (AMD EPYC).", "r²SCAN+rVV10 force constants in VASP (115 atoms): 650 s on 16 vCPUs (Intel Xeon).", "r²SCAN+rVV10 elastic constants in VASP, 6 runs (113 to 115 atoms): 680 to 1,559 s each on 16 vCPUs (AMD EPYC, Intel Xeon).", "HSE06 levels in VASP, 4 runs (114 to 115 atoms): 141 to 842 s each on 16 vCPUs (AMD EPYC, Intel Xeon).", "r²SCAN optical spectrum in VASP, 4 runs (114 to 115 atoms): 452 to 1,406 s each on 16 vCPUs (AMD EPYC).", "r²SCAN response to a field in VASP, with no result, 3 runs: 54 to 273 s each on 16 vCPUs (AMD EPYC, Intel Xeon)."]}